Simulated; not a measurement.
{"formula": "SrCu3S3", "space_group": "R-3", "property": "Bader charges", "method": {"name": "r²SCAN, with Bader's analysis of the density", "program": "our DFT code", "known_error": "In our tests on over 100 crystals, our DFT code's and VASP's mean charges of an element differed by 0.01 e in the median, and by about 0.3 e at most, in perchlorates, where our DFT code's match a calculation with all the electrons."}, "notes": ["A Bader charge is not an oxidation state: in a salt it's usually smaller, and in an alloy it also counts how the atoms share the space.", "Our own script averages the atoms' charges, and gives any maximum of the density on a bond between two like atoms of a non-metal or metalloid to those atoms.", "Electrons between the atoms, as in an electride, count as an atom's unless the density has a maximum there."], "values": {"mean_charges_e": {"Sr": 1.48, "Cu": 0.54, "S": -1.03}, "mean_basin_volumes_Å3": {"Sr": 18.1, "Cu": 13.2, "S": 25.2}}, "structure": {"cell": {"a": 6.661, "c": 20.923}, "sites": [["Sr", "6c", 0, 0, 0.1666], ["Cu", "18f", 0.0001, 0.3327, 0.9575], ["S", "18f", 0.0006, 0.3326, 0.4065]], "relaxed_in": "r²SCAN", "starting_structure": "a calculated one from the Alexandria database"}, "ground_state": {"method": "r²SCAN", "program": "our DFT code", "energy_above_hull_meV_per_atom": 39, "magnetic_order": "none"}, "run_times": {"this_property": ["Our DFT code, r²SCAN single point with Bader charges (14 atoms, 432 k-points): 17 s on 16 vCPUs (AMD EPYC)."]}}